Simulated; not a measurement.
{"formula": "K2SrSnCl6", "space_group": "R3", "property": "relaxed structure and formation energy", "method": {"name": "r²SCAN+rVV10", "program": "dft"}, "notes": ["A learned potential took the relaxation's first steps, and DFT finished it. No distortion of lower symmetry was looked for, except any that an order of spins or orbitals brings, so the crystal may be unstable against one.", "The values with spin–orbit coupling rest on a further run, with no atom moved. All the others leave it out.", "The hull is built from a list of measured and predicted phases of these elements, in the same method. Most of those were relaxed by a learned potential and then loosely by DFT, which in a few left the potential's cell as it was.", "A label such as K1 counts that element's sites, in the structure's order.", "The formation energy is relative to bcc K, fcc Sr (ferromagnetic in r²SCAN+rVV10, unlike the real metal; the moments lower that metal by about 8 meV per Sr atom), grey Sn and Cl₂ molecules.", "Our list of phases has no other structure of this formula, so none was compared.", "The gap of a halide in r²SCAN+rVV10 is typically 25 to 35% too narrow, by our tests."], "structure": {"cell": {"a": 7.648, "c": 18.825}, "sites": [["K", "3a", 0, 0, 0], ["K", "3a", 0, 0, 0.5005], ["Sr", "3a", 0, 0, 0.2193], ["Sn", "3a", 0, 0, 0.7185], ["Cl", "9b", 0.0636, 0.3575, 0.7888], ["Cl", "9b", 0.0702, 0.7105, 0.2916]], "relaxed_in": "r²SCAN+rVV10", "before_relaxation": {"source": "a calculated one from the Alexandria database", "space_group": "R3", "cell": {"a": 7.702, "c": 19.651}, "sites": [["K", "3a", 0, 0, 0], ["K", "3a", 0, 0, 0.4995], ["Sr", "3a", 0, 0, 0.2141], ["Sn", "3a", 0, 0, 0.7132], ["Cl", "9b", 0.0661, 0.3509, 0.7864], ["Cl", "9b", 0.0699, 0.7148, 0.2878]]}}, "values": {"formation_energy_eV_per_atom": -2.121, "energy_above_hull_meV_per_atom": 58, "cohesive_energy_eV_per_atom": 3.63, "band_gap_eV": 4.05, "gap_is_direct": true, "least_direct_gap_eV": 4.05, "density_g_per_cm3": 2.6, "volume_Å3_per_atom": 31.79, "magnetic_order": "none", "formation_energy_with_spin_orbit_eV_per_atom": -2.117, "band_gap_with_spin_orbit_eV": 3.96, "least_direct_gap_with_spin_orbit_eV": 3.96, "dimensions_of_bonding": 3, "is_polar": true, "nearest_neighbours_Å": {"Sn–Cl": 2.82, "Sr–Cl": 2.87, "K–Cl": 3.07}, "neighbours": {"K1": "6 Cl (3 at 3.09 and 3 at 3.20 Å)", "K2": "6 Cl (3 at 3.07 and 3 at 3.21 Å)", "Sr": "6 Cl (3 at 2.87 and 3 at 2.88 Å) [SrCl₆ octahedron, angles 84 to 99°]", "Sn": "6 Cl (3 at 2.82 and 3 at 2.85 Å) [SnCl₆ octahedron, angles 85 to 100°]", "Cl1": "1 Sn at 2.85 Å, 1 Sr at 2.88 Å and 2 K at 3.07 and 3.20 Å", "Cl2": "1 Sn at 2.82 Å, 1 Sr at 2.87 Å and 2 K at 3.09 and 3.21 Å"}, "lowest_mixture_of_other_formulas": [{"formula": "K2SnCl4", "space_group": "Cc", "share_of_atoms": 0.467, "formation_energy_eV_per_atom": -1.847, "structure_is_by_analogy": true}, {"formula": "KSr2Cl5", "space_group": "P2_1/c", "share_of_atoms": 0.4, "formation_energy_eV_per_atom": -2.785, "structure_is_from": "the Materials Project"}, {"formula": "KSn2Cl5", "space_group": "I4/mcm", "share_of_atoms": 0.133, "formation_energy_eV_per_atom": -1.514, "structure_is_from": "the Materials Project"}], "energy_above_that_mixture_meV_per_atom": 58}, "notes_on_the_results": {"notes": ["Through its 6 Cl, Sr shares corners with 6 Sn. Through its 6 Cl, Sn shares corners with 6 Sr. That count leaves out K.", "No moments survive from a start with parallel spins.", "The band gap is direct, at the zone-boundary point k = (0, 0, 1.5). Here k is in the reciprocal axes of the conventional cell."], "on_the_method": {"known_error": "On compounds with a large volume per atom in our tests, it missed measured formation enthalpies by 0.06 eV per atom and volumes by 1.7% on average. Its competing phases and elements may have used any of our builds. Put on one zero, their energies agreed within 0.13 meV per atom in nine of ten, but about one magnetic run in fifty ended in another state."}}, "run_times": {"relaxation_and_ground_state": ["The learned potential PET-MAD, first guess at the structure, which DFT may not use (10 atoms): 13 s on 4 vCPUs (Intel Xeon).", "r²SCAN+rVV10 single point, 3 runs (10 atoms): from 7 s (3×3×3 k-mesh, spin-polarised) to 34 s (5×5×5 k-mesh) on 4 vCPUs, summing to 53 s.", "r²SCAN+rVV10 relaxation (10 atoms, 3×3×3 k-mesh, 6 steps): 35 s on 4 vCPUs (Intel Xeon).", "r²SCAN+rVV10 single point with band energies, 2 runs (10 atoms, 3×3×3 k-mesh): 9 s (bands at 3 k-points) and 38 s (bands at 41 k-points) on 4 vCPUs (Intel Xeon).", "r²SCAN+rVV10+SOC single point with band energies (10 atoms, 3×3×3 k-mesh, bands at 7 k-points): 8 s on 16 vCPUs (Intel Xeon).", "Together these used 12 vCPU-minutes."]}}